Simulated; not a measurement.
{"property": "how strain changes a point defect's energies", "host": "fcc Ag", "formula": "Ag", "defect": "Cd on a site of Ag", "symbol": "Cd_Ag", "method": "Plane-wave PAW DFT, in a supercell of 108 sites with 6×6×6 k-points, Methfessel–Paxton smearing of 0.2 eV and the defect's own symmetry, at 0 K and without vibrations, dispersion or spin–orbit coupling. It started on that site and was rattled and relaxed, and no other site was searched. PBEsol relaxed the atoms to 0.005 eV/Å without strain, and to 0.01 at each strain of the series. r²SCAN and RPBE each moved the atoms again, without strain. Each method has its own lattice and elastic constants, and its cutoff's middle is 390 eV in PBEsol, 450 eV in r²SCAN and 390 eV in RPBE. Each relaxed cell was searched for lower electronic states of that symmetry. A strained one starts from the unstrained structure and magnetic order, so another form may come lower under strain. Dipoles come from the stress less the perfect supercell's, averaged over the defect's own symmetry.", "known_error": "On about 4×4×4 k-points the main method (PBEsol, or RPBE in Fe, Co and Ni) missed 63 measured volumes of solutes and vacancies in elemental metals by just over 25% of their mean size on average, with every clear sign right, which narrowly fails a mark that was set beforehand. It was worst in iron and for both vacancies that were checked, whose contractions came out about twice the measured ones. No compound was checked. The series' departures from straight lines depend on the k-mesh, and are unsure.", "definitions": "Strain and stress are positive in tension. The conventional cell's a lies along x and its b in the plane of x and y, and tensors are listed as xx, yy, zz, yz, xz and xy. The elastic dipole is minus the formation energy's slope in the strain, with the atoms' chemical potentials fixed. The relaxation volume is that energy's slope in the pressure, where 1 Å³ is 6.24 meV/GPa. It's the crystal's change of volume at a fixed number of sites. An atom's listed neighbours are only its nearest, and may leave out bonds that are over about a tenth longer. Under biaxial strain the crystal is a film on the named plane with a free face, and under uniaxial stress a bar along the named direction with free sides, both by linear elasticity.", "notes": ["In this host even 6×6×6 k-points leave a solute's relaxation volume somewhat uncertain. "], "host_crystal": {"space_group": "Fm-3m", "a_b_c_Å": {"PBEsol": [4.054, 4.054, 4.054], "r²SCAN": [4.105, 4.105, 4.105], "RPBE": [4.211, 4.211, 4.211]}, "volume_per_atom_Å3": {"PBEsol": 16.65, "r²SCAN": 17.29, "RPBE": 18.67}, "bulk_modulus_GPa": {"PBEsol": 119, "r²SCAN": 103, "RPBE": 74}, "elastic_constants_in_PBEsol_GPa": {"C11": 144, "C12": 106, "C44": 53}}, "structure_in_PBEsol": {"point_group_within_0.04_Å": "m-3m", "in_words": "One Cd has 12 Ag at 2.88 Å, and lies on a site of Ag, which in the perfect crystal has 12 neighbours at a mean 2.87 Å.", "nearest_atoms_Å": ["Cd 0.00 0.00 0.00", "Ag 0.00 -2.04 2.04", "Ag -2.04 2.04 0.00", "Ag -2.04 0.00 2.04", "Ag 0.00 2.04 2.04", "Ag 2.04 -2.04 0.00", "Ag -2.04 0.00 -2.04", "Ag 0.00 2.04 -2.04", "Ag 2.04 2.04 0.00", "Ag 2.04 0.00 -2.04", "Ag -2.04 -2.04 0.00", "Ag 2.04 0.00 2.04", "Ag 0.00 -2.04 -2.04"]}, "Bader_charges_and_volumes_in_PBEsol": "Cd +0.33 e and 16.4 Å³", "elastic_dipole_eV": {"PBEsol": [2.0, 2.0, 2.0, 0.0, 0.0, 0.0], "r²SCAN": [1.6, 1.6, 1.6, 0.0, 0.0, 0.0], "RPBE": [1.4, 1.4, 1.4, 0.0, 0.0, 0.0]}, "relaxation_volume_Å3": {"PBEsol": 2.7, "r²SCAN": 2.5, "RPBE": 2.9}, "slopes_of_the_formation_energy": {"meV_per_%_of_biaxial_strain": {"(1 1 1)": {"PBEsol": -22, "r²SCAN": -18, "RPBE": -16}}, "meV_per_%_of_strain_under_uniaxial_stress": {"[1 0 0]": {"PBEsol": -3, "r²SCAN": -2, "RPBE": -2}}}, "agreement_of_the_methods": "Each of the defect's volumes and slopes has 3 methods. Of the 2 that aren't close to zero, they agree on every sign, and their range is a median 22% of the largest size.", "series_in_PBEsol": {"hydrostatic_pressure": {"volume_change_%": [-1.5, 0.0, 1.5], "pressure_GPa": [1.87, 0.0, -1.7], "defect": {"change_in_formation_energy_meV": [31, 0, -29], "mean_distance_from_Cd_to_its_12_nearest_Ag_Å": [2.867, 2.882, 2.896]}}, "biaxial_strain_on_(1 1 1)": {"strain_%": [-2.0, -1.0, 0.0, 1.0, 2.0], "stress_GPa": [-4.72, -2.18, 0.0, 1.84, 3.35], "volume_change_per_unit_strain": 1.12, "defect": {"change_in_formation_energy_meV": [37, 21, 0, -23, -48], "mean_distance_from_Cd_to_its_12_nearest_Ag_Å": [2.86, 2.871, 2.882, 2.892, 2.904]}}, "uniaxial_stress_along_[1 0 0]": {"strain_%": [-1.0, 0.0, 1.0], "stress_GPa": [-0.51, 0.0, 0.56], "volume_change_per_unit_strain": 0.15, "defect": {"change_in_formation_energy_meV": [3, 0, -4], "mean_distance_from_Cd_to_its_12_nearest_Ag_Å": [2.88, 2.882, 2.883]}}}, "run_times": ["PBEsol relaxation, in the DFT code (108 atoms): 69 s on 16 vCPUs (AMD EPYC).", "PBEsol relaxation and search for lower states of the perfect supercell, in the DFT code (108 atoms): 148 s on 16 vCPUs (AMD EPYC).", "PBEsol relaxation and search for lower states, in the DFT code (108 atoms): 1,415 s on 16 vCPUs (Intel Xeon).", "PBEsol relaxations and searches for lower states under strain of the perfect supercell, in the DFT code, 2 runs (108 atoms): 435 to 941 s each on 16 vCPUs (AMD EPYC).", "PBEsol relaxations and searches for lower states under strain, in the DFT code, 2 runs (108 atoms): 480 to 608 s each on 16 vCPUs (AMD EPYC).", "PBEsol relaxations and searches for lower states under strain of the perfect supercell, in the DFT code, in which at least one calculation stopped for want of memory (108 atoms): 2,046 s on 16 vCPUs (AMD EPYC).", "PBEsol relaxations and searches for lower states under strain of the perfect supercell, in the DFT code (108 atoms): 1,536 s on 32 vCPUs (Intel Xeon).", "PBEsol relaxations and searches for lower states under strain, in the DFT code, in which at least one calculation stopped for want of memory (108 atoms): 457 s on 16 vCPUs (Intel Xeon).", "PBEsol relaxations and searches for lower states under strain, in the DFT code (108 atoms): 939 s on 32 vCPUs (AMD EPYC).", "r²SCAN relaxation and search for lower states of the perfect supercell, in the DFT code (108 atoms): 431 s on 16 vCPUs (AMD EPYC).", "r²SCAN relaxation and search for lower states, in the DFT code (108 atoms): 345 s on 16 vCPUs (Intel Xeon).", "RPBE relaxation and search for lower states of the perfect supercell, in the DFT code (108 atoms): 187 s on 16 vCPUs (AMD EPYC).", "RPBE relaxation and search for lower states, in the DFT code (108 atoms): 178 s on 16 vCPUs (AMD EPYC)."]}